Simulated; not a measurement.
{"formula": "TiMnFeSb", "space_group": "F-43m", "property": "lattice thermal conductivity", "of": {"temperature_K": 300}, "method": {"name": "harmonic phonons by finite displacements in r²SCAN", "program": "Our DFT code for the forces and phonopy 4.13 for the interpolation, with our own scripts for the force constants and sums", "known_error": "In our tests of r²SCAN, 11 of 136 crystals with a measured structure had an imaginary mode, and in 7 crystals whose lowest mode was at 20i to 73i cm⁻¹, VASP's lay within 9 cm⁻¹ of it."}, "notes": ["The electrons are smeared by 0.15 eV, which weakens any anomaly that comes from the Fermi surface.", "The k-points can move a metal's low modes far: in our tests a denser mesh raised one by half in one metal, and made a large imaginary one real in another.", "Wavevectors q are in the reciprocal axes of the conventional cell.", "The values leave out spin–orbit coupling.", "The remaining notes are on the crystal's structure and ground state.", "r²SCAN puts the magnetic metals Cr, Fe and Co too low in energy beside many of their compounds, so one that has been made can seem unstable, most of all where that element is among its competing phases.", "r²SCAN can give a metal moments that are too large, or that the real one lacks, and can choose the wrong order."], "structure": {"cell": {"a": 6.253}, "sites": [["Ti", "4a", 0, 0, 0], ["Mn", "4c", 0.25, 0.25, 0.25], ["Fe", "4d", 0.75, 0.75, 0.75], ["Sb", "4b", 0.5, 0.5, 0.5]], "relaxed_in": "r²SCAN", "starting_structure": "a calculated one from the Open Quantum Materials Database"}, "values": {"conductivity_W_per_m_K": null}, "ground_state": {"method": "r²SCAN", "program": "our DFT code", "energy_above_hull_meV_per_atom": 170, "magnetic_order": "ferrimagnetic"}, "notes_on_the_results": {"notes": ["No conductivity was calculated, since the Boltzmann equation needs every phonon to be real.", "There are imaginary modes at 1 of the 4 wavevectors that were calculated. The lowest calculated mode is 36i cm⁻¹ at q = (1/3, 1/3, 0). It has 43% of its kinetic energy on Sb, 24% on Mn, 21% on Fe and 12% on Ti, and moves the atoms mostly across the wavevector. So in r²SCAN the crystal would distort at 0 K, but that functional can invent such a mode in a magnetic metal. In our test it gave a stable ferromagnet (hcp Co) a mode of about 250i cm⁻¹ in two codes, where PBEsol has a real one at 266 cm⁻¹."]}, "run_times": {"this_property": ["Our DFT code, r²SCAN single point (4 atoms, 14×14×14 k-mesh, spin-polarised): 19 s on 4 vCPUs (AMD EPYC).", "Our DFT code, r²SCAN single point, 16 runs (spin-polarised): from 42 s (4 atoms, 14×14×14 k-mesh) to 5.8 min (24 atoms, 378 k-points) on 16 vCPUs (AMD EPYC), summing to 35 min.", "phonopy, phonon spectrum and thermal properties from given force constants (4 atoms): 2 s on 4 vCPUs (AMD EPYC).", "phonopy, phonon density of states from given force constants (4 atoms): 1 s on 4 vCPUs (AMD EPYC).", "Together these used 9.3 vCPU-hours."]}}